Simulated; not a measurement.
{"formula": "Ba3InSe4Cl", "space_group": "I4/mcm", "property": "band gap under pressure", "method": {"name": "r²SCAN+rVV10, from cells of slightly less and more volume with the shape and atoms relaxed, at 0 K", "program": "dft", "known_error": "In our tests of r²SCAN on nine mostly stiff crystals without moments, the gap's dE/d ln V was on average 1.0 eV from the measured one and its dE/dP 7 meV per GPa, though a soft crystal's error per GPa can be many times that."}, "notes": ["The remaining notes are on the crystal's structure and ground state.", "The gap in r²SCAN+rVV10 is typically 20 to 30% too narrow, by our tests."], "caution": "Some of these results are doubtful; see the notes after them.", "values": {"gap_slope_with_pressure_meV_per_GPa": -18.8, "gap_slope_with_log_volume_eV": 0.72, "least_direct_gap_slope_with_log_volume_eV": -0.7, "hydrostatic_bulk_modulus_GPa": 38.3}, "structure": {"cell": {"a": 8.527, "c": 15.142}, "sites": [["Ba", "4a", 0, 0, 0.25], ["Ba", "8h", 0.1527, 0.6527, 0], ["In", "4b", 0, 0.5, 0.25], ["Se", "16l", 0.1627, 0.6627, 0.3575], ["Cl", "4c", 0, 0, 0]], "relaxed_in": "r²SCAN+rVV10", "starting_structure": "a measured one from the Crystallography Open Database"}, "ground_state": {"method": "r²SCAN+rVV10", "program": "dft", "energy_above_hull_meV_per_atom": 0, "band_gap_eV": 2.81, "magnetic_order": "none"}, "notes_on_the_results": {"notes": ["With 2% less and more volume (steps of 0.02 in ln V), and the shape and atoms relaxed, the pressure changes by +0.80 and −0.73 GPa, which is a bulk modulus of 38.3 GPa. Each 1% of volume changes a by 0.39% and c by 0.22%.", "The r²SCAN+rVV10 gap changes by −15 meV when squeezed and by +14 meV when stretched, so dE/d ln V is 0.72 eV and dE/dP is −18.8 meV per GPa.", "The least direct gap changes by +14 meV when squeezed and by −14 meV when stretched, so its dE/d ln V is −0.70 eV and its dE/dP is 18.2 meV per GPa.", "A slope of under 1 eV in the volume is within the method's error, so even its sign is unsure."]}, "run_times": {"this_property": ["r²SCAN+rVV10 relaxation in a fixed cell, 5 runs (18 atoms, 75 k-points): from 10 s (1 step) to 23 s (4 steps) on 16 vCPUs (AMD EPYC), summing to 82 s.", "r²SCAN+rVV10 single point with band energies, 3 runs (18 atoms, 16 k-points, bands at 16 k-points): 7 to 12 s each on 16 vCPUs (AMD EPYC), summing to 28 s.", "Together these used 29 vCPU-minutes."]}}